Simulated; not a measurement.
{"formula": "ZrPd6Zn5", "space_group": "Cmmm", "property": "Bader charges", "method": {"name": "r²SCAN, with Bader's analysis of the density", "program": "our DFT code", "known_error": "In our tests on over 100 crystals, our DFT code's and VASP's mean charges of an element differed by 0.01 e in the median, and by about 0.3 e at most, in perchlorates, where our DFT code's match a calculation with all the electrons."}, "notes": ["Sites are numbered by element in the order of the structure's list, and are given only where an element's atoms differ by 0.05 e or more.", "A Bader charge is not an oxidation state: in a salt it's usually smaller, and in an alloy it also counts how the atoms share the space.", "Our own script averages the atoms' charges, and gives any maximum of the density on a bond between two like atoms of a non-metal or metalloid to those atoms.", "Electrons between the atoms, as in an electride, count as an atom's unless the density has a maximum there."], "values": {"mean_charges_e": {"Zr": 1.75, "Pd": -0.6, "Zn": 0.37}, "charges_of_unlike_sites_e": {"Pd1": -0.69, "Pd2": -0.56, "Zn1": 0.42, "Zn2": 0.3, "Zn3": 0.42}, "mean_basin_volumes_Å3": {"Zr": 12.5, "Pd": 17.4, "Zn": 11.9}}, "structure": {"cell": {"a": 4.088, "b": 12.169, "c": 7.087}, "sites": [["Zr", "2a", 0, 0, 0], ["Pd", "4l", 0, 0.5, 0.2581], ["Pd", "8n", 0, 0.1691, 0.2586], ["Zn", "2d", 0, 0, 0.5], ["Zn", "4i", 0, 0.3268, 0], ["Zn", "4j", 0, 0.3371, 0.5]], "relaxed_in": "r²SCAN", "starting_structure": "a calculated one from the Alexandria database"}, "ground_state": {"method": "r²SCAN", "program": "our DFT code", "energy_above_hull_meV_per_atom": 27, "magnetic_order": "none"}, "run_times": {"this_property": ["Our DFT code, r²SCAN single point with Bader charges (12 atoms, 480 k-points): 47 s on 4 vCPUs (AMD EPYC)."]}}